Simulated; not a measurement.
{"formula": "CuGa2AsSe2", "space_group": "I-4m2", "property": "lattice thermal conductivity", "of": {"temperature_K": 600}, "method": {"name": "the phonons' Boltzmann equation with three-phonon, four-phonon and isotope scattering, and wave-like tunnelling between branches, on forces from r²SCAN", "program": "The DFT code, phono3py 4.13 and FourPhonon 1.3, with our own scripts for the force constants", "known_error": "In our test of r²SCAN near 300 K on 44 crystals that are bonded in three dimensions, it lay typically 13% above single crystals' measured values and 50% above polycrystals', and one in ten was off by a factor of 2."}, "notes": ["The crystal is taken as perfectly ordered, and any mixing of its elements on one kind of site, as in a solid solution, would usually lower the conductivity, and greatly if their masses differ widely.", "The conductivity is a mean over directions, for the perfect lattice as it is at 0 K, whether or not that survives to this temperature.", "The force constants were fitted to the forces in 156 randomly displaced supercells, without the long-range forces of Born charges, for which the crystal's gap in r²SCAN is too narrow.", "The strongest bonds set the cubic forces' share, which says little of a loosely held atom.", "The carriers' medians are weighted by the heat that each mode carries, and that of the free path needn't be the product of the other two. These medians follow whichever modes still carry the heat, so more scattering can raise them.", "Branches are counted from the lowest at each wavevector.", "The phonons' mesh has 1,734 wavevectors, and a listed mode's share of the heat is that of all its equivalent wavevectors together. The modes nearest Γ also stand for the longer waves that the mesh misses, so their shares, and those of the lowest frequencies, depend on the mesh. The four-phonon rates are sampled at random, so the lifetime and share of a mode that is scattered mostly that way can be far off.", "Tunnelling between branches is in the conductivity, and is left out of the shares of the heat and of the medians.", "The grains' walls are taken to scatter every phonon. The values by axis within one grain have the bulk crystal's tunnelling.", "Wavevectors q are in the reciprocal axes of the conventional cell.", "The remaining notes are on the crystal's structure and ground state.", "r²SCAN puts Cu's and Ag's filled d levels too high, so such a compound's gap is typically 0.6 to 1.1 eV too narrow, and can close."], "structure": {"cell": {"a": 3.963, "c": 16.921}, "sites": [["Cu", "2a", 0, 0, 0], ["Ga", "4e", 0, 0, 0.3337], ["As", "2c", 0, 0.5, 0.25], ["Se", "4f", 0, 0.5, 0.5803]], "relaxed_in": "r²SCAN", "starting_structure": "a calculated one, made by putting other elements into a structure from the Materials Project or the Crystallography Open Database and relaxing it with the learned potential PET-OMat"}, "values": {"conductivity_W_per_m_K": 4.2, "conductivity_by_axis_W_per_m_K": {"a": 4.7, "b": 4.7, "c": 3.2}, "isotopically_pure_conductivity_W_per_m_K": 4.3, "conductivity_in_100_nm_grains_W_per_m_K": 2.5, "conductivity_by_axis_within_one_100_nm_grain_W_per_m_K": {"a": 2.9, "b": 2.9, "c": 1.6}, "frequency_below_which_heat_is_carried_in_100_nm_grains_cm-1": {"50%": 59, "90%": 110}, "percent_of_heat_by_the_lowest_three_branches_in_100_nm_grains": 61, "lattice_thermal_diffusivity_mm2_per_s": 2.3, "isochoric_heat_capacity_MJ_per_m3_K": 1.84, "heat_carriers": {"median_free_path_nm": 55, "median_speed_km_per_s": 2.3, "median_lifetime_ps": 19, "percent_of_heat_capacity_that_carries_half_the_heat": 0.54}, "frequency_below_which_heat_is_carried_cm-1": {"50%": 37, "90%": 94}, "percent_of_heat_by_frequency_cm-1": {"0 to 20": 20, "20 to 40": 34, "40 to 60": 16, "60 to 80": 14, "80 to 100": 8, "100 to 120": 4, "over 120": 4}, "percent_of_heat_by_branch": {"1": 29, "2": 26, "3": 21, "4": 7, "5": 5, "6": 4, "7 to 18": 9}, "modes_that_carry_the_most_heat": [{"branch": 3, "at": "q = (1/17, 0, 0)", "equivalent_wavevectors": 4, "frequency_cm-1": 24, "speed_km_per_s": 4.7, "lifetime_ps": 93, "percent_of_heat": 5.8}, {"branch": 1, "at": "q = (1/17, 0, 0)", "equivalent_wavevectors": 4, "frequency_cm-1": 10, "speed_km_per_s": 2.0, "lifetime_ps": 420, "percent_of_heat": 4.7}, {"branch": 1, "at": "q = (1/17, 0, 1/3)", "equivalent_wavevectors": 8, "frequency_cm-1": 18, "speed_km_per_s": 2.2, "lifetime_ps": 140, "percent_of_heat": 4.0}, {"branch": 2, "at": "q = (1/17, 0, 1/3)", "equivalent_wavevectors": 8, "frequency_cm-1": 20, "speed_km_per_s": 2.4, "lifetime_ps": 96, "percent_of_heat": 3.5}, {"branch": 2, "at": "q = (1/17, 0, 0)", "equivalent_wavevectors": 4, "frequency_cm-1": 14, "speed_km_per_s": 2.9, "lifetime_ps": 130, "percent_of_heat": 3.1}, {"branch": 3, "at": "q = (1/17, 0, 1/3)", "equivalent_wavevectors": 8, "frequency_cm-1": 39, "speed_km_per_s": 4.7, "lifetime_ps": 20, "percent_of_heat": 2.7}, {"branch": 1, "at": "q = (1/17, 1/17, 1/3)", "equivalent_wavevectors": 8, "frequency_cm-1": 18, "speed_km_per_s": 1.9, "lifetime_ps": 140, "percent_of_heat": 2.5}, {"branch": 3, "at": "q = (1/17, 1/17, 0)", "equivalent_wavevectors": 4, "frequency_cm-1": 31, "speed_km_per_s": 4.3, "lifetime_ps": 43, "percent_of_heat": 2.0}], "heat_capacity_weighted_anharmonic_linewidth_percent_of_frequency": 3.7, "that_linewidth_without_four_phonon_scattering_percent": 2.2, "cubic_forces_at_classical_thermal_displacements_percent_of_harmonic": 27, "four_phonon_percent_of_heat_carrying_phonons_scattering": 23, "tunnelling_percent_of_conductivity": 4}, "ground_state": {"method": "r²SCAN", "program": "dft", "energy_above_hull_meV_per_atom": 12, "magnetic_order": "none"}, "notes_on_the_results": {"notes": ["The conductivity would be 31% higher without four-phonon scattering, and 1% lower in the relaxation-time approximation.", "Our own correction for the longest sound waves, which phono3py's mesh samples poorly, gives 14% of the conductivity.", "Tunnelling isn't calculated again for the mean values without four-phonon scattering, with one isotope of each element and in grains, but is held at 0.16 W/(m K).", "By the fitted force constants, the lowest optical mode at Γ is 61 cm⁻¹, moving the atoms mostly perpendicular to c, with 42% of its kinetic energy on Cu, 29% on Se, 17% on Ga and 12% on As; and the lowest mode of the waves that double the cell, at the zone-boundary point q = (0, 0, 1), is 46 cm⁻¹, moving the atoms mostly perpendicular to c, with 31% of its kinetic energy on Ga, 25% on Se, 22% on As and 21% on Cu.", "A separate calculation of its harmonic spectrum, by frozen waves, found no imaginary mode at its own wavevectors."]}, "run_times": {"this_property": ["Drawing of randomly displaced supercells: 1 s on 4 vCPUs (AMD EPYC).", "r²SCAN single point, 160 runs: from 10 s (18 atoms, 45 k-points) to 53 s (30 atoms, 42 k-points) on 16 vCPUs, summing to 60 min.", "phono3py and FourPhonon, phonon Boltzmann transport with three-phonon scattering and randomly sampled four-phonon processes, after a fit of force constants to given forces (6 atoms, 1,734 three-phonon q-points): 3.0 min on 16 vCPUs (AMD EPYC).", "Together these used 17 vCPU-hours."]}}